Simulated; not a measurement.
{"fragment": "cyclo[C(CHCH2)CHCHCHCH]", "formula": "C7H7", "face": "IrAl(110)", "about": "Part of a network of reactions for the thermal atomic layer deposition of IrAl on itself. The slab was cut from the crystal at rev-vdW-DF2's lattice (a = 3.006 Å), and is 6.5 Å thick, with its lowest 50% of atoms held and Al and Ir outermost. In rev-vdW-DF2 it had the lowest surface energy, by only 1 to 3%, of 8 endings of 5 low-index faces that aren't polar, each in its smallest cell, at chemical potentials midway between those of the film's equilibria with its two neighbouring solids. In rev-vdW-DF2's tests of this slab with Cl, CO and an adatom, a finer k-mesh than the energies' moved an energy of adsorption by up to 0.04 eV (2.2%), a wider cell (where the site was the same) by 0.02 eV (1.0%), and more held layers by 0.08 eV (4.1%), where the percentages are of those energies' mean size.", "method": "Plane-wave PAW DFT. rev-vdW-DF2 made the structures and vibrations, from starts that learned potentials proposed, and r²SCAN+rVV10, optB88-vdW and RPBE are single points on those structures. optB88-vdW is close kin to rev-vdW-DF2, so their agreement shows little, and RPBE has no dispersion, so it binds large fragments too weakly. A star marks what is adsorbed. Each fragment is alone in its cell on a clean face, where a film that grows is crowded and rough. Energies are electronic, with no zero-point energy unless they say so. The slab is Al32Ir32, with its lowest 32 atoms held, in a cell of 1.02 nm² by 22.5 Å, with a dipole correction. Its k-mesh is 2×2 shifted for structures and 3×3 for energies, which are extrapolated from a Gaussian smearing of 0.2 eV. Each energy had a search for lower electronic states. rev-vdW-DF2's also tested for a magnet, and the other methods have spin only where it found one. Free molecules and solids were relaxed in rev-vdW-DF2 too, in cells and meshes of their own, and each method has one cutoff for them and the slab. Atoms count as bonded within 1.22 times the sum of their covalent radii plus 0.1 Å, and hollows of different stacking aren't told apart. Wavenumbers are with the slab held still, so by the reduced mass the stretch of a bond to one of its atoms is too low, by up to about half where that atom is much the lighter.", "search": "The learned potential PET-MAD relaxed 112 starts, which were made by docking it at random sites. It then tried 96 changes to the lowest. Another learned potential relaxed 144 more starts. DFT relaxed 3 of the proposed structures.", "known_errors": ["Against 9 binding energies of H, O and small molecules on Ru, Rh and Ir, derived from measurements, the mean absolute error was 0.33 eV (29% of the mean size) in rev-vdW-DF2, 0.49 (43%) in r²SCAN+rVV10, 0.33 (29%) in optB88-vdW and 0.29 (25%) in RPBE. In rev-vdW-DF2, all of them were too strong. RPBE's error is mostly that of NH₃ and two alkanes, which it binds too weakly or not at all. In rev-vdW-DF2, 7 differences between them of over 0.2 eV (0.61 on average) were 25% off, and 100% had the right sign. So rev-vdW-DF2 missed our pass mark (0.2 eV and 25%, with differences under 50% off and 85% right in sign). Trends between faces are barely tested. No measured case had a halogen, a precursor or a large ligand, or was on Mo or a compound.", "A random 75 early fragments were searched again, about three times as hard and from another seed. In rev-vdW-DF2 that found a state over 0.1 eV lower (3% of a mean formation energy) in 6 of them, by at most 0.8 eV. The larger ones among them had had about 50 to 65 starts on PET-MAD, where later ones have 112."], "first_starts_that_became_something_else_on_PET-MAD": {"cyclo[C(CHCH2)CHCCHCH]* + H*": 3}, "formation_energy_eV": {"reaction": "7 CH4(g) → cyclo[C(CHCH2)CHCHCHCH]* + 10.5 H2(g)", "rev-vdW-DF2": 6.07, "r²SCAN+rVV10": 6.74, "optB88-vdW": 6.27, "RPBE": 8.53, "range": "2.46 eV, 36% of their mean size (0.67 eV without RPBE)", "signs": "agree"}, "in_rev-vdW-DF2": {"bonded": "C to 1 Ir (×5); C to 1 Al (×2)", "bonds_to_the_slab_Å": {"C1–Ir(s)": [2.22], "C4–Al(s)": [2.47], "C6–Al(s)": [2.34], "C7–Ir(s)": [2.26], "C9–Ir(s)": [2.23], "C11–Ir(s)": [2.24], "C13–Ir(s)": [2.21]}, "own_bonds_Å": {"C1–C4": 1.47, "C4–C6": 1.38, "C6–C7": 1.49, "C7–C9": 1.44, "C9–C11": 1.51, "C6–C13": 1.48, "C11–C13": 1.45}, "bader_charge_e": -0.69, "bader_charges_e": {"C1": -0.11, "C4": -0.12, "C6": -0.19, "C7": -0.12, "C9": -0.14, "C11": -0.16, "C13": -0.12}, "work_function_eV": {"clean": 5.22, "with_it": 4.28}, "d_band_centre_of_the_bonded_atoms_when_clean_eV": -1.69, "largest_move_of_a_slab_atom_Å": 0.18, "wavenumbers_cm-1": "111 126 159 240 265 330 376 407 462 476 588 620 633 735 748 819 840 849 858 894 927 948 997 998 1028 1040 1089 1174 1232 1259 1266 1331 1348 1432 1523 2979 3004 3036 3066 3071 3078 3084", "poses_and_their_eV_above_it_on_the_structures_mesh": [["C to 1 Ir (×5); C to 1 Al (×2)", 0.0], ["C to 1 Ir (×5); C to 1 Al (×2)", 0.12], ["C to 1 Ir (×3); C to 1 Al", 0.31]], "structure_Å": "C1 0.00 0.00 2.04; H2 0.94 0.45 2.39; H3 -0.84 0.50 2.53; C4 -0.05 -1.46 2.19; H5 -1.04 -1.91 2.31; C6 1.04 -2.30 2.13; C7 1.02 -3.79 2.02; H8 0.23 -4.38 2.48; C9 2.38 -4.26 1.95; H10 2.71 -5.17 2.44; C11 3.28 -3.05 1.92; H12 4.26 -3.09 2.40; C13 2.44 -1.87 1.98; H14 2.80 -0.95 2.44; Ir(s) -0.31 0.39 -0.13; Al(s) 0.49 -2.07 -0.14; Ir(s) 1.47 -4.51 -0.08; Ir(s) 3.16 -2.11 -0.10"}, "run_times": ["a search for a fragment's poses with the learned potential PET-MAD (78 atoms): 376 s on 16 vCPUs (Intel Xeon).", "relaxations with a learned potential, and not DFT (78 atoms): 26 s on one shared H100.", "rev-vdW-DF2 relaxation of a slab, 4 runs (64 to 78 atoms): 18 to 76 s each on 16 vCPUs (AMD EPYC, Intel Xeon).", "rev-vdW-DF2 single point on a slab, with a search for lower electronic states, 3 runs (64 to 78 atoms): 18 to 244 s each on 16 vCPUs (AMD EPYC).", "r²SCAN+rVV10 single point on a slab, with a search for lower electronic states, 2 runs (64 to 78 atoms): 67 to 132 s each on 16 vCPUs (AMD EPYC).", "optB88-vdW single point on a slab, with a search for lower electronic states, 2 runs (64 to 78 atoms): 24 to 26 s each on 16 vCPUs (AMD EPYC).", "RPBE single point on a slab, with a search for lower electronic states, 2 runs (64 to 78 atoms): 18 s each on 16 vCPUs (AMD EPYC).", "rev-vdW-DF2 force constants of an adsorbate by finite differences in the DFT code, 3 runs (78 atoms): 249 to 824 s each on 16 vCPUs (AMD EPYC, Intel Xeon)."]}